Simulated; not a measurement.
{"formula": "NiMoO4", "space_group": "P2/c", "property": "band gap and magnetic moments under pressure", "method": {"name": "r²SCAN+U (U = 2.4 eV on Ni and 2.7 eV on Mo), from cells of slightly less and more volume with the shape and atoms relaxed, at 0 K", "program": "dft", "known_error": "In our tests of r²SCAN on nine mostly stiff crystals without moments, the gap's dE/d ln V was on average 1.0 eV from the measured one and its dE/dP 7 meV per GPa, though a soft crystal's error per GPa can be many times that, and those tests say nothing of a magnet's slopes."}, "notes": ["The remaining notes are on the crystal's structure and ground state.", "In our tests on oxides of divalent Mn or Ni, the gap in r²SCAN with a U was mostly too narrow, by up to 1.8 eV.", "r²SCAN+U can choose the wrong magnetic order, or give one to a crystal that really has none."], "caution": "Some of these results are doubtful; see the notes after them.", "structure": {"cell": {"a": 4.603, "b": 5.687, "c": 4.871, "beta": 90.78}, "sites": [["Ni", "2e", 0, 0.161, 0.25], ["Mo", "2f", 0.5, 0.6862, 0.25], ["O", "4g", 0.2425, 0.1219, 0.9055], ["O", "4g", 0.2798, 0.3922, 0.4341]], "relaxed_in": "r²SCAN+U (U = 2.4 eV on Ni and 2.7 eV on Mo)", "starting_structure": "a calculated one from the Materials Project"}, "values": {"gap_slope_with_pressure_meV_per_GPa": -9.6, "gap_slope_with_log_volume_eV": 1.58, "least_direct_gap_slope_with_log_volume_eV": 0.95, "log_moment_slope_with_log_volume": 0.13, "hydrostatic_bulk_modulus_GPa": 165}, "ground_state": {"method": "r²SCAN+U", "program": "dft", "energy_above_hull_meV_per_atom": 0, "band_gap_eV": 2.46, "magnetic_order": "antiferromagnetic"}, "notes_on_the_results": {"notes": ["With 2% less and more volume (steps of 0.02 in ln V), and the shape and atoms relaxed, in the same magnetic order, the pressure changes by +3.47 and −3.15 GPa, which is a bulk modulus of 165 GPa. Each 1% of volume changes a by 0.38%, b by 0.36% and c by 0.26%, and the angles too.", "The r²SCAN+U gap changes by −34 meV when squeezed and by +29 meV when stretched, so dE/d ln V is 1.58 eV and dE/dP is −9.6 meV per GPa.", "The least direct gap changes by −21 meV when squeezed and by +17 meV when stretched, so its dE/d ln V is 0.95 eV and its dE/dP is −5.7 meV per GPa.", "The integral of the spin density's size, which is 0.33 μB per atom, changes by −0.27% when squeezed and by +0.24% when stretched, so d ln m/d ln V is 0.13.", "Its elastic constants didn't settle whether the structure is mechanically stable, and these results are for it with its symmetry kept.", "A slope of under 1 eV in the volume is within the method's error, so even its sign is unsure."]}, "run_times": {"this_property": ["r²SCAN+U relaxation in a fixed cell, 7 runs (24 atoms, 150 k-points, spin-polarised): from 32 s (2 steps) to 97 s (4 steps) on 16 vCPUs (AMD EPYC), summing to 7.7 min.", "r²SCAN+U single point with band energies, 3 runs (24 atoms, 150 k-points, bands at 47 k-points, spin-polarised): 20 to 63 s each on 16 vCPUs, summing to 2.4 min.", "Together these used 2.7 vCPU-hours."]}}